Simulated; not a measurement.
{"formula": "Y3Mg3Rh2Al", "space_group": "P-62m", "property": "relaxed structure and formation energy", "method": {"name": "r²SCAN", "program": "dft", "known_error": "On alloys and other crystals with few anions or none in our tests, it missed measured formation enthalpies by 0.05 eV per atom and volumes by 1.5% on average. Its competing phases and elements may have used any of our builds. Put on one zero, their energies agreed within 0.13 meV per atom in nine of ten, but about one magnetic run in fifty ended in another state."}, "notes": ["A learned potential took the relaxation's first steps, and DFT finished it. No distortion of lower symmetry was looked for, except any that an order of spins or orbitals brings, so the crystal may be unstable against one.", "The hull is built from a list of measured and predicted phases of these elements, in the same method. Most of those were relaxed by a learned potential and then loosely by DFT, which in a few left the potential's cell as it was.", "In our tests the cohesive energies of 22 transition metals missed by 0.4 eV per atom on average, and a compound carries its elements' errors in proportion.", "The states at the Fermi level are averaged over about 0.1 eV.", "The formation energy is relative to hcp Y (ferromagnetic in r²SCAN, unlike the real metal; the moments lower that metal by about 40 meV per Y atom), hcp Mg, fcc Rh and fcc Al.", "Our list of phases has no other structure of this formula, so none was compared."], "structure": {"cell": {"a": 7.322, "c": 4.177}, "sites": [["Y", "3f", 0.4248, 0, 0], ["Mg", "3g", 0.749, 0, 0.5], ["Rh", "2d", "1/3", "2/3", 0.5], ["Al", "1a", 0, 0, 0]], "relaxed_in": "r²SCAN", "before_relaxation": {"source": "a calculated one from the Open Quantum Materials Database", "space_group": "P-62m", "cell": {"a": 7.349, "c": 4.185}, "sites": [["Y", "3f", 0.4227, 0, 0], ["Mg", "3g", 0.7478, 0, 0.5], ["Rh", "2d", "1/3", "2/3", 0.5], ["Al", "1a", 0, 0, 0]]}}, "values": {"formation_energy_eV_per_atom": -0.483, "energy_above_hull_meV_per_atom": 93, "cohesive_energy_eV_per_atom": 4.03, "band_gap_eV": 0.0, "states_at_fermi_level_per_eV_per_atom": 0.6, "unenhanced_sommerfeld_coefficient_mJ_per_K2_per_mol_of_atoms": 1.41, "density_g_per_cm3": 4.9, "volume_Å3_per_atom": 21.55, "magnetic_order": "none", "dimensions_of_bonding": 3, "is_polar": false, "nearest_neighbours_Å": {"Mg–Al": 2.78, "Mg–Rh": 2.79, "Y–Rh": 3.02}, "neighbours": {"Y": "4 Rh at 3.02 Å, 1 Al at 3.11 Å and 6 Mg (2 at 3.16 and 4 at 3.42 Å)", "Mg": "2 Al at 2.78 Å, 2 Rh at 2.79 Å, 6 Y (2 at 3.16 and 4 at 3.42 Å) and 2 Mg at 3.18 Å", "Rh": "3 Mg at 2.79 Å and 6 Y at 3.02 Å", "Al": "6 Mg at 2.78 Å and 3 Y at 3.11 Å"}, "shortest_distances_of_other_pairs_Å": {"Y–Y": 3.78}, "lowest_mixture_of_other_formulas": [{"formula": "YMg2", "space_group": "P6_3/mmc", "share_of_atoms": 0.333, "formation_energy_eV_per_atom": -0.108, "structure_is_from": "the Materials Project"}, {"formula": "YRhAl", "space_group": "Pnma", "share_of_atoms": 0.333, "formation_energy_eV_per_atom": -0.956, "structure_is_by_analogy": true}, {"formula": "YMgRh", "space_group": "Pnma", "share_of_atoms": 0.333, "formation_energy_eV_per_atom": -0.664, "structure_is_by_analogy": true}], "energy_above_that_mixture_meV_per_atom": 93}, "notes_on_the_results": {"notes": ["No lower state came from starting with parallel or opposed spins."]}, "run_times": {"relaxation_and_ground_state": ["The learned potential PET-MAD, first guess at the structure, which DFT may not use (9 atoms): 17 s on 4 vCPUs (AMD EPYC).", "r²SCAN single point, 10 runs (9 atoms): from 8 s (225 k-points, light settings) to 27 s (225 k-points, spin-polarised, light settings) on 4 vCPUs, summing to 2.2 min.", "r²SCAN single point, 4 runs (18 atoms, spin-polarised, light settings): from 12 s (5×5×5 k-mesh) to 26 s (162 k-points) on 16 vCPUs (AMD EPYC), summing to 83 s.", "r²SCAN relaxation (9 atoms, 225 k-points, 5 steps): 19 s on 4 vCPUs (Intel Xeon).", "r²SCAN relaxation (9 atoms, 588 k-points, 4 steps): 11 s on 16 vCPUs (AMD EPYC).", "r²SCAN single point with band energies (9 atoms, 270 k-points, bands at 120 k-points): 16 s on 16 vCPUs (AMD EPYC).", "Together these used 41 vCPU-minutes."]}}